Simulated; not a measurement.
{"formula": "Pt2AuZn8", "space_group": "Immm", "property": "plasma frequency and Fermi velocity", "method": {"name": "r²SCAN", "program": "The DFT code and BoltzTraP2 26.3.1", "known_error": "In our tests on 28 metals, its plasma frequencies missed the measured ones by 13% in the median and were mostly too high, most of all in the magnets Fe and FeSn, at 1.7 and 2.6 times the measured."}, "notes": ["BoltzTraP2 interpolated the bands from 4246 irreducible k-points. The sums over the Fermi surface are at 300 K, without spin–orbit coupling. The plasma frequency is Drude's, unscreened. All electrons are taken to have one mean free path λ, which isn't calculated. Correlations that make electrons heavier are left out."], "values": {"plasma_frequency_eV": 6.46, "rms_fermi_velocity_1e5_m_per_s": 9.77, "resistivity_times_mean_free_path_1e-16_ohm_m2": 12.1, "lowest_plasma_frequency_eV": 5.17, "highest_plasma_frequency_eV": 7.3, "resistivity_times_mean_free_path_along_best_axis_1e-16_ohm_m2": 10.3, "resistivity_times_mean_free_path_along_worst_axis_1e-16_ohm_m2": 17.4}, "structure": {"cell": {"a": 4.074, "b": 7.086, "c": 11.428}, "sites": [["Pt", "4i", 0, 0, 0.3031], ["Au", "2a", 0, 0, 0], ["Zn", "4h", 0, 0.1898, 0.5], ["Zn", "4j", 0.5, 0, 0.1521], ["Zn", "8l", 0, 0.2846, 0.1537]], "relaxed_in": "r²SCAN", "starting_structure": "a calculated one from the Alexandria database"}, "ground_state": {"method": "r²SCAN", "program": "dft", "energy_above_hull_meV_per_atom": 32, "magnetic_order": "none"}, "notes_on_the_results": {"notes": ["The plasma frequency is 7.30 eV along a, 6.72 along b and 5.17 along c, with a root mean square of 6.46. On their own k-mesh, these sums have 0.25 states per eV and atom at the Fermi level.", "The resistivity times λ is 10.3 × 10⁻¹⁶ Ω m² along a, 10.7 along b and 17.4 along c, with a harmonic mean of 12.1."]}, "run_times": {"this_property": ["r²SCAN single point with band energies, 11 runs (11 atoms, 300 k-points): from 13 s (bands at 221 k-points) to 48 s (bands at 1,513 k-points) on 16 vCPUs (AMD EPYC), summing to 4.8 min.", "BoltzTraP2, band interpolation and Boltzmann transport, 4 runs (11 atoms): from 12 s (5 bands, 93 irreducible k-points) to 20 s (6 bands, 1,513 irreducible k-points) on 4 vCPUs (AMD EPYC), summing to 58 s.", "BoltzTraP2, band interpolation and Boltzmann transport (11 atoms, 6 bands, 4,246 irreducible k-points): 67 s on 32 vCPUs (AMD EPYC).", "Together these used 1.9 vCPU-hours."]}}